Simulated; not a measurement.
{"stack_from_the_bottom_up": "Mo-terminated Mo3Al(001) | about 7.5 F atoms per nm² | AlMo2-terminated Mo3Al(001)", "subject": "The electrical resistance and the adhesion of a join that holds foreign atoms, such as an etch, a precursor or the air leaves, as at the floor of a via in a chip's wiring.", "series": ["Conductors on both sides of about 7.5 F atoms per nm² (what changes is the conductor)", "About 7.5 foreign atoms per nm² between two crystals of Mo-terminated Mo3Al(001) (what changes is their element)"], "method": {"structure": "Plane-wave PAW r²SCAN in our DFT code, at 0 K, with a smooth cutoff centred on 570 eV and no spin–orbit coupling. The slab has 106 atoms and 73 Å², with vacuum beyond it and a dipole correction. Its crystals share one plane lattice, at which each bulk was relaxed along the normal. Each lead's outer planes keep that bulk's spacing, and the upper ones move as one block. The rest was relaxed with 12 k-points in the plane and 0.2 eV of Gaussian smearing, without spin.", "search": "The learned potentials PET-MAD-XS and PET-MAD proposed forms, in 2,475 relaxations and short anneals. Those varied each crystal's translation and twin, the foreign atoms' places, those of a compound's unlike atoms, and the number of each lead's atoms at its face (by whole formula units), which come from or go to its bulk. The first, independent searches ended 0.01, 0.03, 0.04 and 0.06 J/m² over PET-MAD's lowest, and others went on from their forms, so a lower one may well exist. r²SCAN relaxed 13 forms, and the lowest that kept both leads' crystals whole is given, whose start PET-MAD had put 0.04 J/m² over its own. The faces, their orientation and the repeat were chosen, and the foreign atoms were kept at the join and from forming a gas's molecules, so their loss wasn't tried.", "resistance": "Landauer transmission at zero bias between two semi-infinite perfect crystals, from plane-wave PAW DFT in our DFT code, in r²SCAN, PBEsol and LAK (the meta-GGA of Lebeda, Aschebrock and Kümmel), all on one structure. The junction's potential comes from a slab of 250 atoms, with about 15 Å or more of each crystal, k-points that span 38 Å or more, a Gaussian smearing of 0.1 eV and no search for lower electronic states. Each crystal's potential comes from a bulk run of its own. The plane waves fade out smoothly around 570 eV in r²SCAN, 510 eV in PBEsol and 570 eV in LAK. The conductance per area, G, is averaged over the electrons' energies at 300 K, with the atoms at rest, and is summed over 72 inequivalent k-points in r²SCAN, on a fixed mesh of 14×10. With G₁ and G₂ the perfect crystals' ballistic conductances, the specific resistance is 1/G − (1/G₁ + 1/G₂)/2, a formula that takes the arriving electrons' directions to be randomised. 1 fΩ m² is 10⁻¹⁵ Ω m².", "adhesion": "The work of separation is the least that was found for a cut at the join, with the foreign atoms free to take any place on either face, so a fast crack may need more. The leads' atoms only relax after each such move, though that can rebuild a face. None comes from or goes to the bulk on parting, so the faces keep any vacancies of the join. The potentials relaxed 1,044 partings, and r²SCAN their best 6. Those came from two independent searches, whose works differed by 0.16 J/m² (7.7%). They tried other places for the foreign atoms only in cuts that ran among them or within about a plane of the nearest, though then from any depth, and only relaxed the other cuts. Each half keeps the stack's plane lattice, and was shaken and relaxed by r²SCAN, with no other search for reconstructions. The energies are single points with 24 k-points and 0.15 eV of smearing, extrapolated to none, each with a search for lower electronic states, which tries other magnetic orders in r²SCAN only. PBEsol and RPBE use r²SCAN's structures, scaled evenly to their own mean volume of the two leads."}, "checks_and_errors": {"resistance": "This method missed its lab check. On sharp joins of 27 pairs of elemental metals, the main method differed from the resistances measured in cold, mostly sputtered multilayers by a factor of 1.8 on average, with 16 too high, and several off by over threefold. A magnet counted by a quarter of the sum of its two spins' resistances. Without the 4 pairs that mix most in those samples the mean factor was 1.6. Where two pairs' measurements differ by over 75%, it ordered them rightly 83% of the time. Through a layer of h-BN it was many orders of magnitude under the one measurement, whose transferred sheet may not have been in clean contact. We found no usable measurement for a conducting liner, a residue or a compound's join. As a second code, SIESTA with TBtrans repeated 88 of our smaller junctions in PBEsol, on the same structures and by the same formula. Of those, 53 had a liner or residue, and 81 were drawn at random. It gave no result on 2 more. It hadn't finished 2 more. Our DFT code's whole resistance differed from SIESTA's by a median 1.9%, and by at most 17%.", "adhesion": "Works of adhesion missed our lab check, on 12 similar pairs, nearly all with Cu. Clean cells at 0 K differed from the measurements, most of which were made hot, by 99% of their size on average (10 too high).", "our_tests_of_these_stacks": "In 12 stacks, longer leads with refined k-points moved the resistance by under 4%, but by 9% through graphene. In eight, denser k-points moved the work by under 1%. The structure is far less sure. Nearly tied forms have differed twofold in resistance. In ten such joins a repeat of 1.6 to 2 times the area, with nearly the same amount, changed the resistance by a median 11% and by up to 33%. It changed the work by a median 11% and by up to 43%, except that the weakest join's doubled. Those changes include any misses of the searches. In 12 drawn at random, a search of twice the effort from another seed ended over 0.01 J/m² lower twice and higher twice, by up to 0.09 J/m² (about 4% of a typical work). ", "limits": "A join with foreign atoms is in the lowest form that was found with the conductors' faces free to rearrange, and not as a process would leave it. Leads of one conductor are aligned or twinned, so their clean join has no ordinary grain boundary and little or no resistance, whereas two conductors' has its own. The repeat is too small for wide islands. Semilocal functionals can make an oxide or a halide conduct too well."}, "layers_in_r²SCAN": {"lower Mo3Al": {"crystal": "A15", "surface_cells": 3, "principal_strains_in_the_plane_percent": [0.0, 0.0], "strain_along_the_normal_percent": 0.0}, "F": {"atoms": {"F": 6}, "atoms_per_nm2": 8.2, "range_of_their_heights_A": 2.12}, "upper Mo3Al": {"crystal": "A15", "surface_cells": 3, "principal_strains_in_the_plane_percent": [0.0, 0.0], "strain_along_the_normal_percent": 0.0, "least_angle_between_its_closest_rows_and_those_of_the_crystal_below_deg": 0}, "the_conductor's_atoms_at_the_join_beyond_two_perfect_faces": 4}, "resistance": {"by_method": {"r²SCAN": {"specific_resistance_fOhm_m2": 3.18, "conductance_per_fOhm_m2": 0.202, "perfect_crystal's_ballistic_conductance_per_fOhm_m2": 0.564, "percent_of_channels_reflected": 64.2, "change_in_the_resistance_on_every_other_k_point_percent": 0.7}, "PBEsol": {"specific_resistance_fOhm_m2": 3.15, "conductance_per_fOhm_m2": 0.2019, "perfect_crystal's_ballistic_conductance_per_fOhm_m2": 0.556, "percent_of_channels_reflected": 63.7, "change_in_the_resistance_on_every_other_k_point_percent": 0.2}, "LAK": {"specific_resistance_fOhm_m2": 3.16, "conductance_per_fOhm_m2": 0.2047, "perfect_crystal's_ballistic_conductance_per_fOhm_m2": 0.581, "percent_of_channels_reflected": 64.7, "change_in_the_resistance_on_every_other_k_point_percent": 1.8}}, "range_across_methods_as_percent_of_their_mean": 0.8, "what_it_adds_to_a_via_of_10_by_10_nm_in_r²SCAN_ohm": 31.8}, "adhesion": {"the weakest cut": {"work_of_separation_J_m2": {"r²SCAN": 2.13, "PBEsol": 2.22, "RPBE": 1.49}, "F_atoms_on_each_half": {"lower": 2, "upper": 4}, "outer_layers_of_each_relaxed_half_ending_at_its_face": {"lower": "6 Mo + 3 Al / 3 Mo / 5 Mo + 1 Al / 2 F", "upper": "6 Mo + 3 Al / 3 Mo / 4 F + 4 Mo + 3 Al (over 1.7 Å)"}, "work_functions_of_the_parted_faces_in_r²SCAN_eV": {"lower half": 4.58, "upper half": 4.93}}}, "other_low_forms": [{"r²SCAN_energy_over_the_given_form_J_m2": 0.0, "the_conductor's_atoms_at_the_join_beyond_two_perfect_faces": 8, "r²SCAN_specific_resistance_fOhm_m2": 2.96}, {"r²SCAN_energy_over_the_given_form_J_m2": 0.004, "the_conductor's_atoms_at_the_join_beyond_two_perfect_faces": 8, "r²SCAN_specific_resistance_fOhm_m2": 3.07}], "with_copper_for_comparison": {"Cu(111) | about 7.5 F atoms per nm² | Cu(111)": {"specific_resistance_fOhm_m2": {"r²SCAN": 1.11, "PBEsol": 1.05, "LAK": 1.14}, "work_of_separation_J_m2": {"r²SCAN": 1.47, "PBEsol": 1.47, "RPBE": 0.62}, "notes": ["On parting, 1 Cu of the leads moved by over 1 Å (up to 2.7), and the work includes whatever that rebuilding gains."]}}, "bonds_and_charges_in_r²SCAN": {"F": {"its_atoms": {"F": {"atoms": 6, "mean_hirshfeld_moment_muB": 0.0}}, "their_neighbours": {"F-F": {"shortest_A": 2.34}, "F-Al": {"shortest_A": 1.77, "within_2.14_A": {"for_each_atom": 1.0, "mean_A": 1.8}}, "F-Mo": {"shortest_A": 2.11, "within_2.42_A": {"for_each_atom": 1.5, "mean_A": 2.23}}}, "the_leads'_atoms_within_its_range_of_heights": {"Mo": {"atoms": 5, "mean_hirshfeld_moment_muB": 0.0}, "Al": {"atoms": 1, "mean_hirshfeld_moment_muB": 0.0}}, "the_leads'_atoms_that_it_touches_beyond_that_range": {"Mo": {"atoms": 6, "mean_hirshfeld_moment_muB": -0.01}, "Al": {"atoms": 3, "mean_hirshfeld_moment_muB": 0.0}}}, "the leads' deeper relaxed planes": {"lower Mo3Al": {"Mo": {"atoms": 16, "mean_hirshfeld_moment_muB": 0.0}, "Al": {"atoms": 6, "mean_hirshfeld_moment_muB": 0.0}}, "upper Mo3Al": {"Mo": {"atoms": 16, "mean_hirshfeld_moment_muB": 0.0}, "Al": {"atoms": 6, "mean_hirshfeld_moment_muB": 0.0}}}}, "notes": ["From the bottom up, the repeat's layers of atoms around the F are 3 Mo / 6 Mo + 3 Al / 3 Mo / 5 Mo + 3 F + 1 Al (over 1.1 Å) / 4 Mo + 3 Al + 3 F (over 1.1 Å) / 3 Mo / 6 Mo + 3 Al / 3 Mo, with 1.2, 1.3, 1.2, 1.9, 1.3, 1.3 and 1.2 Å between their mean heights. The plane there that the fewest bonds between the leads' atoms cross has 43% as many as in the lower crystal, counting a bond as fading from 2.85 to 3.18 Å.", "r²SCAN found moments of up to 0.4 μB in the stack, 0.2 μB in the lower half and 0.4 μB in the upper half, counting the slab's far faces. The other methods' single points lost them, so those moments may be an artefact of r²SCAN."], "structure": {"about": "The relaxed slab. Its first 21 atoms and its next 15 are perfect crystal, which the lower and the upper lead continue.", "cell_A": [[6.9949, 0.0, 0.0], [-3.4975, 10.4924, 0.0], [0.0, 0.0, 36.0]], "atoms_A": [["Mo", -0.874, 7.869, 8.973], ["Mo", 6.121, 0.874, 8.973], ["Mo", 2.623, 4.372, 8.973], ["Mo", -2.623, 9.618, 8.973], ["Mo", 4.372, 2.623, 8.973], ["Mo", 0.874, 6.121, 8.973], ["Al", 3.497, 0.0, 8.973], ["Al", 0.0, 3.497, 8.973], ["Al", 3.497, 6.995, 8.973], ["Mo", 1.749, 1.749, 7.737], ["Mo", -1.749, 5.246, 7.737], ["Mo", 1.749, 8.744, 7.737], ["Mo", -0.874, 9.618, 6.5], ["Mo", -0.874, 2.623, 6.5], ["Mo", 2.623, 6.121, 6.5], ["Mo", 4.372, 0.874, 6.5], ["Mo", 0.874, 4.372, 6.5], ["Mo", -2.623, 7.869, 6.5], ["Al", 0.0, 0.0, 6.5], ["Al", 3.497, 3.497, 6.5], ["Al", 0.0, 6.995, 6.5], ["Mo", 0.078, 6.498, 24.569], ["Mo", 3.575, 9.995, 24.569], ["Mo", 3.575, 3.0, 24.569], ["Al", 1.827, 4.749, 25.806], ["Al", -1.671, 8.247, 25.806], ["Al", 5.324, 1.252, 25.806], ["Mo", -0.797, 3.875, 25.806], ["Mo", 2.701, 7.372, 25.806], ["Mo", 2.701, 0.377, 25.806], ["Mo", 0.952, 2.126, 25.806], ["Mo", 4.45, 5.624, 25.806], ["Mo", 0.952, 9.121, 25.806], ["Mo", 0.078, 6.498, 27.042], ["Mo", 3.575, 9.995, 27.042], ["Mo", 3.575, 3.0, 27.042], ["Mo", -0.324, 6.907, 16.618], ["Mo", 5.083, 5.26, 15.21], ["Mo", 1.734, 8.68, 15.23], ["Mo", -0.887, 7.849, 13.933], ["Mo", 6.177, 0.861, 13.935], ["Mo", 2.582, 4.352, 13.806], ["Mo", -2.613, 9.61, 13.937], ["Mo", 4.334, 2.644, 13.826], ["Mo", 0.816, 6.123, 13.917], ["Al", 3.528, 0.008, 13.856], ["Al", 0.01, 3.505, 13.949], ["Al", 3.445, 6.986, 13.862], ["Mo", 1.754, 1.748, 12.717], ["Mo", -1.741, 5.264, 12.733], ["Mo", 1.752, 8.747, 12.698], ["Mo", -0.876, 9.616, 11.438], ["Mo", -0.875, 2.628, 11.453], ["Mo", 2.614, 6.112, 11.436], ["Mo", 4.377, 0.878, 11.436], ["Mo", 0.864, 4.368, 11.443], ["Mo", -2.616, 7.866, 11.446], ["Al", 0.004, 0.004, 11.438], ["Al", 3.501, 3.508, 11.394], ["Al", 0.009, 6.997, 11.437], ["Mo", 1.749, 1.748, 10.181], ["Mo", -1.746, 5.256, 10.188], ["Mo", 1.75, 8.741, 10.183], ["Al", -1.589, 4.866, 18.396], ["Al", 2.271, 6.23, 16.456], ["Al", 1.908, 1.259, 18.159], ["Mo", 4.133, 7.29, 18.646], ["Mo", 4.722, 1.046, 16.21], ["Mo", 4.414, 0.352, 18.624], ["Mo", -1.065, 9.055, 18.58], ["Mo", 4.345, 7.898, 16.205], ["Mo", 1.73, 8.502, 18.037], ["Mo", 0.08, 6.659, 19.477], ["Mo", 3.557, 10.063, 19.578], ["Mo", 3.693, 2.827, 19.664], ["Al", 1.844, 4.757, 20.796], ["Al", -1.68, 8.258, 20.977], ["Al", 5.362, 1.246, 20.975], ["Mo", -0.795, 3.883, 20.932], ["Mo", 2.683, 7.389, 20.85], ["Mo", 2.687, 0.401, 20.868], ["Mo", 0.975, 2.155, 20.87], ["Mo", 4.486, 5.646, 20.94], ["Mo", 0.941, 9.114, 20.838], ["Mo", 0.093, 6.492, 22.01], ["Mo", 3.567, 9.997, 22.076], ["Mo", 3.577, 2.999, 22.063], ["Al", 5.329, 4.758, 23.381], ["Al", 1.822, 8.238, 23.345], ["Al", 1.821, 1.251, 23.357], ["Mo", 2.691, 5.614, 23.357], ["Mo", -0.797, 9.121, 23.382], ["Mo", 6.205, 2.136, 23.374], ["Mo", 0.964, 3.888, 23.349], ["Mo", 4.442, 7.367, 23.375], ["Mo", 4.447, 0.378, 23.374], ["F", 3.847, 4.133, 18.009], ["F", 4.771, 3.143, 15.887], ["F", 1.216, 5.464, 17.707], ["F", -0.558, 3.61, 17.585], ["F", 1.861, 2.67, 17.03], ["F", 2.938, 4.678, 15.922], ["Al", -0.655, 2.132, 18.625], ["Mo", 1.691, 1.58, 15.174], ["Mo", 3.433, 10.356, 16.748], ["Mo", -0.674, 9.732, 16.242]]}, "run_times": ["r²SCAN relaxation of a bulk crystal, in our DFT code (8 atoms): 7 s on 16 vCPUs (AMD EPYC).", "r²SCAN relaxation of the bulk crystals on their common plane lattice, in our DFT code (8 atoms): 25 s on 16 vCPUs (Intel Xeon).", "search for the stack's forms with the learned potentials PET-MAD-XS and PET-MAD, 7 runs (102 to 110 atoms): 1,822 to 5,712 s each on 16 vCPUs (AMD EPYC, Intel Xeon).", "r²SCAN relaxation of the stack, in our DFT code, 13 runs (102 to 114 atoms): 514 to 4,558 s each on 16 vCPUs (AMD EPYC, Intel Xeon).", "r²SCAN single point of a strained bulk crystal, in our DFT code (8 atoms): 55 s on 16 vCPUs (Intel Xeon).", "r²SCAN single point, in our DFT code, in which at least one calculation stopped for want of memory: 631 s on 16 vCPUs (Intel Xeon).", "r²SCAN single point, in our DFT code, 3 runs (106 to 110 atoms): 183 to 207 s each on one H100.", "search for the weakest cut with the learned potentials PET-MAD-XS and PET-MAD, 2 runs (106 atoms): 462 to 661 s each on 16 vCPUs (AMD EPYC).", "r²SCAN relaxation of one of the parted halves, in our DFT code, 12 runs (46 to 60 atoms): 146 to 598 s each on 16 vCPUs (Intel Xeon).", "r²SCAN single point, in our DFT code, 2 runs (50 to 56 atoms): 1,544 to 3,782 s each on 16 vCPUs (AMD EPYC, Intel Xeon).", "PBEsol relaxation of a bulk crystal, in our DFT code (8 atoms): 32 s on 16 vCPUs (Intel Xeon).", "PBEsol single point, in our DFT code, 2 runs (50 to 56 atoms): 208 to 657 s each on 16 vCPUs (AMD EPYC, Intel Xeon).", "RPBE relaxation of a bulk crystal, in our DFT code (8 atoms): 14 s on 16 vCPUs (Intel Xeon).", "RPBE single point, in our DFT code, 2 runs (50 to 56 atoms): 310 to 428 s each on 16 vCPUs (Intel Xeon).", "PBEsol single point, in our DFT code (106 atoms): 30 s on one H100.", "RPBE single point, in our DFT code (106 atoms): 33 s on one H100.", "r²SCAN transmission in our DFT code, 3 runs (250 to 254 atoms): 172 to 269 s each on one H100.", "PBEsol transmission in our DFT code (250 atoms): 145 s on one H100.", "LAK transmission in our DFT code (250 atoms): 161 s on one H100."]}